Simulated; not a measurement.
{"material": "amorphous Ge₄₄In₁₁Se₂₆Te₁₉", "nominal_atomic_percent": {"Ge": 44.0, "In": 11.0, "Se": 26.0, "Te": 19.0}, "how_its_cells_were_made": "A learned potential (a NEP) cooled 6 melts of about 99 atoms (starting temperature 1200 K) at 0.7 K/ps, under 0.3 GPa, and another, PET-MAD, annealed them. VASP, in r²SCAN+rVV10 without spin, then relaxed each glass's atoms and volume at 0 K. The melts were cooled under a load, which was chosen to bring six trial glasses near their measured densities. So fast a quench leaves more disorder than a real glass has, and the composition may really crystallise or unmix.", "cell": "Number 3 of 6. One cell's values scatter about the glass's.", "atoms_in_the_cell": {"Ge": 44, "In": 10, "Se": 26, "Te": 19}, "structure": {"method": "A learned potential's quench, last relaxed in r²SCAN+rVV10 by our DFT code.", "cubic_cell_side_angstrom": 13.949, "positions_angstrom": {"Ge": [[0.45, 7.68, 4.39], [4.05, 13.51, 10.71], [5.25, 12.3, 7.66], [7.06, 7.16, 9.59], [3.39, 10.13, 2.9], [8.93, 6.12, 13.26], [3.41, 2.31, 2.19], [6.17, 8.25, 4.31], [13.25, 10.37, 9.11], [9.68, 0.18, 7.4], [13.94, 5.27, 3.84], [4.94, 1.78, 9.76], [2.04, 12.0, 6.53], [2.65, 9.91, 7.66], [4.91, 10.05, 8.74], [9.72, 2.87, 5.06], [11.07, 7.86, 6.55], [9.2, 4.82, 7.04], [7.04, 12.66, 13.05], [1.91, 8.15, 2.49], [12.93, 1.87, 0.86], [1.17, 2.2, 7.19], [3.29, 6.14, 2.15], [1.77, 4.19, 2.37], [1.28, 8.09, 6.76], [0.76, 2.19, 11.11], [3.1, 13.45, 8.32], [12.17, 12.25, 7.76], [7.15, 3.09, 10.26], [10.42, 8.11, 11.89], [3.14, 12.28, 4.36], [13.5, 4.22, 10.14], [3.26, 11.73, 0.41], [2.32, 5.95, 7.39], [4.88, 5.77, 4.09], [11.84, 10.17, 11.15], [0.38, 4.48, 7.81], [4.09, 1.58, 13.67], [2.34, 0.53, 3.49], [4.14, 5.48, 9.07], [12.88, 10.2, 1.04], [10.53, 13.58, 2.75], [5.65, 11.56, 11.0], [11.03, 4.24, 10.41]], "In": [[5.79, 3.99, 0.01], [8.75, 11.34, 0.8], [2.18, 8.48, 12.06], [12.73, 13.67, 4.27], [10.15, 6.81, 3.07], [7.19, 0.49, 3.71], [12.99, 5.56, 13.82], [8.5, 10.71, 8.94], [6.24, 7.96, 13.87], [10.33, 0.21, 12.27]], "Se": [[12.78, 1.1, 12.46], [13.5, 10.85, 12.67], [11.98, 4.98, 2.37], [7.97, 0.95, 12.95], [13.27, 8.15, 8.14], [8.77, 12.1, 3.43], [10.51, 12.18, 10.55], [1.61, 10.54, 9.79], [10.7, 4.25, 12.85], [11.42, 1.37, 6.06], [2.85, 4.88, 5.33], [5.71, 9.66, 2.21], [3.92, 8.82, 5.05], [8.86, 6.7, 5.49], [3.97, 6.23, 13.83], [6.73, 8.95, 7.58], [7.17, 5.16, 11.78], [13.71, 11.66, 5.73], [7.22, 13.04, 8.81], [0.59, 1.68, 4.83], [0.81, 3.57, 0.18], [4.53, 7.47, 10.3], [11.14, 12.74, 0.6], [7.88, 1.46, 6.16], [0.34, 8.02, 0.68], [4.41, 10.29, 12.8]], "Te": [[6.51, 4.5, 7.94], [0.06, 0.64, 8.98], [3.39, 3.61, 10.88], [9.68, 2.07, 9.66], [12.46, 4.92, 6.04], [10.44, 8.92, 0.65], [10.22, 10.59, 6.76], [10.02, 6.39, 9.19], [0.51, 13.57, 1.81], [2.19, 13.58, 12.56], [5.47, 3.05, 3.64], [5.68, 12.29, 5.03], [3.75, 1.71, 7.02], [13.74, 6.57, 11.26], [5.34, 13.46, 1.07], [12.07, 8.83, 4.11], [8.01, 9.24, 11.32], [7.96, 5.4, 1.81], [9.34, 1.93, 2.38]]}}, "density": {"method": "The volume that VASP's r²SCAN+rVV10 gave after the learned potential's quench.", "known_error": "It was about 4% under the measured density in 32 chalcogenide glasses and films.", "g_per_cm3": 5.4}, "thermal_conductivity": {"method": "Calculated by the harmonic theory of Allen and Feldman, in r²SCAN+rVV10 without spin, by our plane-wave PAW DFT code. That relaxed the cell's atoms again at its volume, to 0.003 eV/Å, and found its force constants by perturbation theory, at 300 eV and Γ. They were interpolated to 4×4×4 wavevectors. The long-ranged forces of the Born charges are left out in this cell, where the filled and empty levels at that k-point, which may be a defect's, lie within 0.5 eV, and the levels there are smeared by 0.05 eV. A mode's diffusivity sums its couplings to the others by the heat flux, and we gave that sum's delta function a Gaussian's standard deviation of 0.37 meV, which is four spacings of the lower half of the modes. The modes have Bose–Einstein statistics, and the structure is frozen at every temperature. Anharmonicity, the long free paths of sound waves, any electrons' heat and a film's interfaces are left out.", "known_error": "It usually reads low, and it failed its check on changes. For about 35 chalcogenide glasses and films at room temperature, it gave a median of about 0.75 of the measured value, and 0.6 to 1.15 for eight in ten. Most bulk selenides read about 0.7, as did Ge₂Sb₂Te₅, the best-measured film, while one laboratory's films and two Te-rich glasses mostly read high. It followed the changes among bulk Ge–Ga–Se glasses, but among like tellurides it did worse than assuming none. Other temperatures are unchecked, and many such glasses soften or crystallise below 600 K.", "at_300_k_w_per_m_k": 0.21, "along_x_y_and_z_at_300_k_w_per_m_k": [0.209, 0.208, 0.212], "by_temperature_w_per_m_k": {"100 K": 0.189, "150 K": 0.201, "200 K": 0.206, "250 K": 0.208, "300 K": 0.21, "400 K": 0.211, "500 K": 0.212, "600 K": 0.212}}, "run_times": ["r²SCAN+rVV10 relaxation, perturbation theory and Allen–Feldman sums in our DFT code (99 atoms): 682 s on 16 vCPUs (AMD EPYC)."]}